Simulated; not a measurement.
{"formula": "La3TiSb5", "space_group": "P6_3/mcm", "property": "core-level shift in X-ray photoemission", "of": {"line": "Sb 3d", "reference": "antimony, in space group 166"}, "method": {"name": "r²SCAN without spin–orbit coupling, with a core electron lifted to the Fermi level on one atom in a supercell of 36 atoms, and the valence electrons relaxed (ΔSCF). Our own script subtracts the reference crystal's result", "program": "VASP 6.6.1", "known_error": "In our tests on 43 lines of metals it missed the measured shifts by 0.3 eV on average, and Pd's and Pt's in intermetallics were about 0.6 too high."}, "notes": ["The sites of Sb are numbered as the structure lists them, and a value without a site is the mean over its atoms.", "A positive shift is a higher binding energy than the reference's. The initial-state part is from the level's depth in the ground state, and the screening part is positive where the hole is screened less well than in the reference. Satellites, vibrations and surfaces are left out.", "The level's depth is from the crystal's own cell, and the screening part from two runs of the supercell with the same settings, with the hole and without. There the hole's atom is a species of its own, and the others may have softer PAW files.", "The reference was calculated at its measured structure."], "structure": {"cell": {"a": 9.566, "c": 6.278}, "sites": [["La", "6g", 0.3819, 0, 0.25], ["Ti", "2b", 0, 0, 0], ["Sb", "4d", "1/3", "2/3", 0], ["Sb", "6g", 0.7518, 0, 0.25]], "relaxed_in": "r²SCAN+rVV10", "starting_structure": "a calculated one from the Materials Project"}, "values": {"binding_energy_from_the_fermi_level_eV": 527.22, "binding_energy_shift_eV": -0.98, "initial_state_part_eV": -1.04, "screening_part_eV": 0.06, "binding_energy_from_the_fermi_level_by_site_eV": {"Sb1": 527.29, "Sb2": 527.18}, "binding_energy_shift_by_site_eV": {"Sb1": -0.91, "Sb2": -1.02}, "initial_state_part_by_site_eV": {"Sb1": -1.02, "Sb2": -1.05}, "screening_part_by_site_eV": {"Sb1": 0.11, "Sb2": 0.03}, "counted_from": "the Fermi level", "reference_counted_from": "the Fermi level"}, "ground_state": {"method": "r²SCAN+rVV10", "program": "our DFT code", "energy_above_hull_meV_per_atom": 0, "magnetic_order": "none"}, "run_times": {"this_property": ["VASP, r²SCAN ground state with its core levels, 2 runs: 48 s (2 atoms, 3,584 k-points) and 46 min (18 atoms, 216 k-points) on 16 vCPUs.", "VASP, r²SCAN ΔSCF core-level binding energy from a ground state and a core-hole run, 3 runs: from 2.2 min (32 atoms, 3×3×3 k-mesh) to 22 min (36 atoms, 48 k-points) on 16 vCPUs (AMD EPYC), summing to 42 min.", "Together these used 24 vCPU-hours.", "Its runs, timed or not, include those on its reference."]}}